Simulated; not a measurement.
{"film": "amorphous GeS₂", "gas": "H₂", "method": "Plane-wave PAW DFT in VASP 6.6.1, at Γ, in fixed periodic cells with one neutral molecule or atom of the gas. The learned potential PET-MAD-S 1.6, with D3, proposed the sites and paths, and chose the optimiser's steps. Any structure here was then relaxed on r²SCAN+rVV10's own forces, with a cutoff of 400 eV and VASP's standard PAW datasets for most non-metals. Those settings also gave the vibrations, and leave multiple bonds such as N₂'s about 1% too long. Energies are single points at those structures, with more accurate datasets and a cutoff of 600 eV, in r²SCAN+rVV10, rev-vdW-DF2, PBE0-D3(BJ) and r²SCAN. The last lacks long-range dispersion, and any of them may prefer another site or path than the first's. Spin is assumed to be absent. Energies have no zero-point or thermal term, unless they say so.", "cells": "The film is modelled by 6 periodic cells, with no surface, which were chosen from 10 for a low energy and a wide gap. First a learned NEP potential quenched them from the melt at a median of about 0.5 K/ps under 0.3 GPa, and the learned PET-MAD-S 1.6 annealed those. r²SCAN, in an earlier build of our DFT code, then aged each by keeping whichever of over 100 local disturbances lowered it, and r²SCAN+rVV10 relaxed it to zero stress. This case tried 5 of them, with their atoms relaxed again in VASP.", "check_against_measurements": "This case has no verdict of its own. r²SCAN+rVV10's medians, with zero-point energy, were compared with measurements by marks that were set beforehand. Plain, melt-quenched amorphous SiO₂ passes, against silica glass. For He, Ne, H₂, O₂, Ar and N₂ the barriers to diffusion are off by 0.11 eV (14%) on average, and the permeabilities, at 200 to 1,000 °C, by a factor of 5. With Kr too, the permeabilities' activation energies are off by 0.16 eV (19%). Ar's barriers are too high, and O₂'s and N₂'s too low. SiO₂ of ordinary density that was built by bond switching is too open: its permeabilities are about 30 times too high, and their activation energies just miss their mark of 25%. A looser set of four barriers to diffusion, whose real films may differ from these cells, is off by 44%, and misses its mark of 35%. He's in amorphous ZrSiO₄ is within 1%, and water's is too low by under 10% in SiO₂ and by about a quarter in porous SiCOH, but H₂'s in hydrogenated carbon is six times too high. Against membranes that probably have pores or defects, with no mark, the activation energies of He and H₂ in SiC:H are six to eight times too high, and in the most methylated SiCOH, He's is about 20% too high and CO₂'s a third of the measured one. So a deposited film may pass a gas far more easily than these cells do.", "known_errors": "These are of the barrier to permeation in r²SCAN+rVV10, with percentages of the values' mean size. A case's cells scatter by 0.42 eV (37%) on average, as a standard deviation, so a median of five is itself rough. In cells of 22 films, nearly all of light elements, eight k-points or single points in a second code (our DFT code) each moved it by under 0.01 eV (under 1%) on average. Relaxing at the final settings moved it by 0.02 eV (1%), mostly through one cell that fell by a fifth. In the learned potential, eight copies of the cell with one molecule lowered it by 0.04 eV (3%) on average, and by up to 0.12 eV, in the 20 that converged. A harder search from another seed gave the same value, to 0.03 eV, in 24 of 28 cells, a lower one in two, a higher one in one, and no path in one. ", "film_alone": {"atoms_in_a_cell": {"Ge": 34, "S": 68}, "density_g_per_cm3": 2.72, "median_gap_at_Γ_eV": {"r²SCAN+rVV10": 1.5, "rev-vdW-DF2": 1.31, "PBE0-D3(BJ)": 2.79, "r²SCAN": 1.51}}, "definitions": "A cell's path is the lowest that was found on which the gas can go on without end, in any one direction, through the periodic film. A window is a narrow place between two voids, and a top is a maximum of the energy along a path. The barrier to permeation is the highest top's energy minus the free gas's, and is negative where the whole path lies below that. The barrier to diffusion is that top's energy minus the cell's lowest site's, for a gas that has come to equilibrium among the sites. The gas has to stay whole, with no new covalent bond, though it may bind to a metal's ion, and H₂O, NH₃, HF and H₂ to any cation. Nothing here includes pinholes, cracks, grain boundaries, pores wider than a cell or transport after a reaction, any of which can carry far more in a real film. The potential searched the windows, dropping any hop in which the gas reacts, and it alone shows that a path joins up. DFT converged those of its tops that could be the highest, and their rivals, and then relaxed to both sides of the highest. A ring is a loop of the film's bonds at that top. The gas is followed in straight lines from the top to the minima on both sides, and may cross the smallest ring well before or after the top, which counts only if that ring is still whole. A larger ring is also named if one was found around the gas at the top. A top's lowest vibration is taken for the one along the path, and is left out. The gas's vibrations are harmonic, with the film held. One whose force constant is negative or under 0.05 eV/Å² is listed as soft, and is raised to that wherever it's used. The film's strain energy is that of its atoms as they stand, with the gas taken away, minus the relaxed film's. Two of the film's atoms count as bonded up to 0.33 Å beyond their covalent radii's sum, but not a metal to a metal, Si or Ge, nor two cations that only share an edge. A bond is listed as broken or made only if their distance also changes by more than 0.5 Å.", "cells_with_a_value": 5, "doubts": ["Some of these results are doubtful; see the notes after them."], "median_barrier_to_permeation_eV": {"r²SCAN+rVV10": 0.2, "rev-vdW-DF2": 0.18, "PBE0-D3(BJ)": 0.16, "r²SCAN": 0.28}, "methods_with_dispersion_agree_on_that": {"on_the_sign": true, "spread_eV": 0.04, "as_a_percent_of_r²SCAN+rVV10's": 20}, "median_barrier_to_diffusion_eV": {"r²SCAN+rVV10": 0.3, "rev-vdW-DF2": 0.27, "PBE0-D3(BJ)": 0.31, "r²SCAN": 0.29}, "r²SCAN+rVV10's_medians_with_the_gas's_zero-point_energy_eV": {"permeation": 0.28, "diffusion": 0.32}, "rough_permeability": {"about": "By transition-state theory at each cell's highest top alone: (kT/h) × (q_top/q_gas) × exp(−E/kT) × L²/(3V) ÷ RT. E is the barrier to permeation with no zero-point energy, L the path's repeat and V the cell's volume. q_top is the partition function of the gas's vibrations there, less the lowest, and q_gas the free ideal gas's in a unit volume, both from the bottoms of their wells. Every method takes r²SCAN+rVV10's vibrations. For a dilute gas, the flux through a film is this times the difference in pressure, divided by the thickness. It leaves out other paths and tops, tunnelling, the film's own motion and any change in the film on heating. It's therefore uncertain by a power of ten at best, and by many where the barrier is high, the film is cold or the cells differ.", "median_log10_of_mol_per_m_s_Pa": {"25 °C": {"r²SCAN+rVV10": -17.0, "rev-vdW-DF2": -16.7, "PBE0-D3(BJ)": -16.3, "r²SCAN": -18.4}, "200 °C": {"r²SCAN+rVV10": -15.3, "rev-vdW-DF2": -15.2, "PBE0-D3(BJ)": -14.9, "r²SCAN": -16.2}, "400 °C": {"r²SCAN+rVV10": -14.4, "rev-vdW-DF2": -14.5, "PBE0-D3(BJ)": -14.1, "r²SCAN": -15.0}}, "r²SCAN+rVV10's_in_each_cell": {"25 °C": [-18.9, -18.6, -17.0, -14.9, -16.1], "200 °C": [-16.6, -16.4, -15.3, -13.7, -15.0], "400 °C": [-15.3, -15.2, -14.4, -13.0, -14.3]}}, "by_cell": {"cell 1": {"search": "The potential tried 75 windows and relaxed 70 hops among 57 sites, in 38,810 force calls. The path repeats after 14.2 Å. DFT was run at 6 of its 13 tops, and at 4 of rival paths.", "highest_top": {"energy_above_the_free_gas_eV": {"r²SCAN+rVV10": 0.3, "rev-vdW-DF2": 0.29, "PBE0-D3(BJ)": 0.25, "r²SCAN": 0.39}, "r²SCAN+rVV10": {"it_is": "the highest of a few structures that were relaxed across the path, as no saddle converged near the proposed one", "zero-point_energy_above_the_free_gas's_eV": 0.09, "gas's_wavenumbers_per_cm": ["soft", 310, 430, 580, 4350], "gas's_bonds_Å": [0.745], "nearest_contacts_Å": "H···S 2.56, H···S 2.60, H···S 2.82, H···S 2.93, H···Ge 2.95, H···S 3.31", "gas's_Bader_charge": -0.02, "from_its_centre_to_the_untouched_film's_nearest_atom_Å": 2.27, "film's_largest_move_Å": "S 0.63", "film's_strain_energy_eV": 0.18, "film's_bonds_changed": "none", "gas's_atoms_from_its_centre_Å": "H -0.12 0.29 0.19; H 0.12 -0.29 -0.19", "film's_atoms_within_4_Å_of_that_centre": "S 2.43 -0.07 -1.27; S -2.29 0.94 1.46; Ge -2.31 -1.28 1.39; S -2.16 -2.07 -0.67; S 0.96 2.90 0.24; S -0.55 -2.13 2.47; Ge 2.16 2.13 -1.47; Ge -1.42 1.22 3.46; S 0.83 1.25 3.66"}}, "barrier_to_diffusion_eV": {"r²SCAN+rVV10": 0.42, "rev-vdW-DF2": 0.42, "PBE0-D3(BJ)": 0.4, "r²SCAN": 0.43}, "the_step_across_that_top_in_r²SCAN+rVV10": {"gas's_move_Å": 5.8, "film's_largest_move_Å": 0.2, "top_above_the_minima_on_its_two_sides,_at_the_relaxations'_settings_eV": [0.18, 0.34]}}, "cell 2": {"search": "The potential tried 74 windows and relaxed 74 hops among 58 sites, in 38,381 force calls. The path repeats after 13.5 Å. DFT was run at 4 of its 5 tops, and at 8 of rival paths.", "highest_top": {"energy_above_the_free_gas_eV": {"r²SCAN+rVV10": 0.28, "rev-vdW-DF2": 0.26, "PBE0-D3(BJ)": 0.23, "r²SCAN": 0.36}, "r²SCAN+rVV10": {"it_is": "the highest of a few structures that were relaxed across the path, as no saddle converged near the proposed one", "zero-point_energy_above_the_free_gas's_eV": 0.08, "gas's_wavenumbers_per_cm": [220, 270, 280, 570, 4330], "gas's_bonds_Å": [0.746], "nearest_contacts_Å": "H···S 2.49, H···S 2.52, H···S 2.99, H···S 3.00, H···Ge 3.40, H···S 3.51", "gas's_Bader_charge": -0.03, "from_its_centre_to_the_untouched_film's_nearest_atom_Å": 2.37, "film's_largest_move_Å": "S 0.49", "film's_strain_energy_eV": 0.17, "film's_bonds_changed": "none", "gas's_atoms_from_its_centre_Å": "H -0.09 -0.30 -0.20; H 0.09 0.30 0.20", "film's_atoms_within_4_Å_of_that_centre": "S 0.25 -1.67 -2.29; S 0.13 2.15 1.87; S -2.75 0.46 1.14; S 2.52 -1.71 0.29; Ge -1.04 -0.23 -3.46; S -0.01 1.72 -3.30; S -2.83 -2.47 -0.42; Ge -2.03 2.17 2.37; Ge -1.26 -3.21 -1.81; S 2.81 2.70 -0.31"}}, "barrier_to_diffusion_eV": {"r²SCAN+rVV10": 0.38, "rev-vdW-DF2": 0.38, "PBE0-D3(BJ)": 0.36, "r²SCAN": 0.38}, "the_step_across_that_top_in_r²SCAN+rVV10": {"gas's_move_Å": 4.4, "film's_largest_move_Å": 0.3, "smallest_ring_found_that_the_gas_passes_through": "Ge₈S₈", "larger_ring_found_around_the_gas_at_the_top": "Ge₉S₈", "top_above_the_minima_on_its_two_sides,_at_the_relaxations'_settings_eV": [0.34, 0.12]}}, "cell 3": {"search": "The potential tried 74 windows and relaxed 55 hops among 53 sites, in 29,676 force calls. The path repeats after 20.0 Å. DFT was run at 7 of its 9 tops, and at 5 of rival paths.", "highest_top": {"energy_above_the_free_gas_eV": {"r²SCAN+rVV10": 0.2, "rev-vdW-DF2": 0.18, "PBE0-D3(BJ)": 0.16, "r²SCAN": 0.28}, "r²SCAN+rVV10": {"it_is": "a converged saddle", "zero-point_energy_above_the_free_gas's_eV": 0.08, "gas's_wavenumbers_per_cm": [210, 300, 350, 510, 4330], "gas's_bonds_Å": [0.746], "nearest_contacts_Å": "H···S 2.48, H···S 2.66, H···S 2.68, H···S 2.87, H···S 3.15, H···Ge 3.36", "gas's_Bader_charge": -0.02, "from_its_centre_to_the_untouched_film's_nearest_atom_Å": 2.47, "film's_largest_move_Å": "S 0.40", "film's_strain_energy_eV": 0.12, "film's_bonds_changed": "none", "gas's_atoms_from_its_centre_Å": "H 0.28 0.07 0.23; H -0.28 -0.07 -0.23", "film's_atoms_within_4_Å_of_that_centre": "S 1.84 0.70 2.06; S -2.72 0.94 0.11; S 2.44 -1.02 -1.30; S -0.97 -1.22 -2.56; S -2.50 -2.25 0.24; Ge -1.23 -3.08 -1.39; Ge 1.16 -1.33 -3.14; S -2.22 2.75 -0.72"}}, "barrier_to_diffusion_eV": {"r²SCAN+rVV10": 0.3, "rev-vdW-DF2": 0.27, "PBE0-D3(BJ)": 0.31, "r²SCAN": 0.29}, "the_step_across_that_top_in_r²SCAN+rVV10": {"gas's_move_Å": 4.2, "film's_largest_move_Å": 0.2, "smallest_ring_found_that_the_gas_passes_through": "Ge₉S₁₀", "top_above_the_minima_on_its_two_sides,_at_the_relaxations'_settings_eV": [0.26, 0.22]}}, "cell 4": {"search": "The potential tried 74 windows and relaxed 60 hops among 74 sites, in 23,806 force calls. The path repeats after 20.7 Å. DFT was run at 8 of its 8 tops, and at 8 of rival paths.", "highest_top": {"energy_above_the_free_gas_eV": {"r²SCAN+rVV10": 0.14, "rev-vdW-DF2": 0.12, "PBE0-D3(BJ)": 0.08, "r²SCAN": 0.21}, "r²SCAN+rVV10": {"it_is": "a converged saddle", "zero-point_energy_above_the_free_gas's_eV": 0.06, "gas's_wavenumbers_per_cm": ["soft", "soft", 180, 490, 4410], "gas's_bonds_Å": [0.742], "nearest_contacts_Å": "H···S 2.81, H···S 2.91, H···S 3.20, H···S 3.41, H···Ge 3.47, H···S 3.50", "gas's_Bader_charge": -0.01, "from_its_centre_to_the_untouched_film's_nearest_atom_Å": 2.64, "film's_largest_move_Å": "S 0.27", "film's_strain_energy_eV": 0.06, "film's_bonds_changed": "none", "gas's_atoms_from_its_centre_Å": "H -0.18 -0.28 -0.16; H 0.18 0.28 0.16", "film's_atoms_within_4_Å_of_that_centre": "S -0.91 -1.54 2.25; S 1.70 0.85 -2.25; S -1.86 2.19 -1.40; Ge -0.17 1.97 -2.85; S -3.48 -0.28 1.01; S -0.70 1.77 3.11"}}, "barrier_to_diffusion_eV": {"r²SCAN+rVV10": 0.24, "rev-vdW-DF2": 0.24, "PBE0-D3(BJ)": 0.21, "r²SCAN": 0.23}, "the_step_across_that_top_in_r²SCAN+rVV10": {"gas's_move_Å": 3.1, "film's_largest_move_Å": 0.2, "smallest_ring_found_that_the_gas_passes_through": "Ge₉S₉", "top_above_the_minima_on_its_two_sides,_at_the_relaxations'_settings_eV": [0.19, 0.07]}}, "cell 5": {"search": "The potential tried 72 windows and relaxed 35 hops among 46 sites, in 16,671 force calls. The path repeats after 13.7 Å. DFT was run at 5 of its 8 tops, and at 0 of rival paths.", "highest_top": {"energy_above_the_free_gas_eV": {"r²SCAN+rVV10": 0.12, "rev-vdW-DF2": 0.14, "PBE0-D3(BJ)": 0.04, "r²SCAN": 0.22}, "r²SCAN+rVV10": {"it_is": "a converged saddle", "zero-point_energy_above_the_free_gas's_eV": 0.09, "gas's_wavenumbers_per_cm": [310, 340, 360, 470, 4340], "gas's_bonds_Å": [0.746], "nearest_contacts_Å": "H···S 2.71, H···S 2.77, H···S 2.86, H···S 2.88, H···Ge 3.02, H···Ge 3.34", "gas's_Bader_charge": -0.01, "from_its_centre_to_the_untouched_film's_nearest_atom_Å": 2.71, "film's_largest_move_Å": "S 0.49", "film's_strain_energy_eV": 0.05, "film's_bonds_changed": "none", "gas's_atoms_from_its_centre_Å": "H 0.22 0.01 0.30; H -0.22 -0.01 -0.30", "film's_atoms_within_4_Å_of_that_centre": "S -1.74 -2.03 0.66; S 0.06 2.74 -0.49; S 1.95 -0.54 -2.10; Ge -2.20 -0.37 2.08; S -0.33 0.38 3.11; Ge -1.43 2.78 1.19; S -3.12 1.35 0.99"}}, "barrier_to_diffusion_eV": {"r²SCAN+rVV10": 0.23, "rev-vdW-DF2": 0.27, "PBE0-D3(BJ)": 0.17, "r²SCAN": 0.26}, "the_step_across_that_top_in_r²SCAN+rVV10": {"gas's_move_Å": 2.8, "film's_largest_move_Å": 0.9, "smallest_ring_found_that_the_gas_passes_through": "our search found none, but can miss a large one", "top_above_the_minima_on_its_two_sides,_at_the_relaxations'_settings_eV": [0.08, 0.05]}}}, "notes_on_the_results": {"doubts": ["In cell 4, r²SCAN+rVV10 confirmed no saddle at 1 of the path's tops, and slid well aside and below the proposal there, so the value may be too low."]}, "run_times": ["r²SCAN+rVV10 relaxation and vibrations of the free gas, in VASP (2 atoms): 198 s on 16 vCPUs (AMD EPYC).", "single points in r²SCAN+rVV10, then rev-vdW-DF2, then r²SCAN, then PBE0-D3(BJ), in VASP, 16 runs (2 to 104 atoms): 162 to 8,133 s each on 16 vCPUs (AMD EPYC, Intel Xeon).", "r²SCAN+rVV10 relaxation of the film alone, in VASP, 9 runs (102 atoms): 590 to 3,057 s each on 16 vCPUs (AMD EPYC, Intel Xeon).", "the search for sites and paths with the learned potential PET-MAD-S 1.6, 5 runs (104 atoms): 1,586 to 5,890 s each on 16 vCPUs (AMD EPYC, Intel Xeon).", "r²SCAN+rVV10 relaxation of the gas at a site, in VASP, 20 runs (104 atoms): 410 to 3,132 s each on 16 vCPUs (AMD EPYC, Intel Xeon).", "r²SCAN+rVV10 search for the saddle at a top, in VASP, 55 runs (104 atoms): 720 to 7,662 s each on 16 vCPUs (AMD EPYC, Intel Xeon).", "r²SCAN+rVV10 relaxations from both sides of the highest top, in VASP, 5 runs (104 atoms): 3,425 to 4,774 s each on 16 vCPUs (AMD EPYC, Intel Xeon).", "single points in r²SCAN+rVV10, in VASP, 10 runs (102 atoms): 462 to 1,098 s each on 16 vCPUs (AMD EPYC, Intel Xeon).", "r²SCAN+rVV10 vibrations of the gas in the held film, in VASP, 10 runs (104 atoms): 1,655 to 2,776 s each on 16 vCPUs (AMD EPYC, Intel Xeon)."]}